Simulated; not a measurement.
{"material": "Ga(010) on CoSi(110) (FeSi structure)", "family": "metal films on silicides and a germanide", "design": {"metal": "Ga(010)", "substrate": "CoSi(110)"}, "interface": "Ga(010) on CoSi(110) (FeSi structure)", "metal_structure": "α-gallium", "model": "A clean film on a clean face, at 0 K. It is strained to a common cell with at least six of its atoms to a layer, and never to a smaller one or a multiple of that, even where the two lattices match, so it usually meets the face at many different sites. The work of adhesion is the work to part them, or twice the metal's surface energy if that is less. The contact angle follows from it by the Young–Dupré equation.", "method": "r²SCAN+rVV10 with PAW at 450 eV, in the DFT code. The learned potential PET-MAD searched for the face's reconstruction and the film's placing, and DFT relaxed the lowest that it found, with the ceramic's lower half held and the film's outer layers rigid. There is no dipole correction. Each material's crystal and surface energy, and an insulator's band edges, were calculated once beforehand, and aren't among this design's timed runs.", "check_against_measurements": {"summary": "No measurement of wetting was found for these crystals, so the values are unchecked. On insulating oxides and halides, the same method's changes were 0.73 J/m² off, against 0.84 for predicting none.", "properties": {}}, "caution": "Some of these results are doubtful; see the notes after them.", "work_of_adhesion_J_per_m2": 2.32, "work_to_part_J_per_m2": 2.32, "work_to_part_before_sides_relax_J_per_m2": 2.77, "work_to_part_by_PET_MAD_J_per_m2": 1.92, "given_back_as_sides_relax_J_per_m2": {"film": 0.33, "ceramic": 0.12}, "contact_angle_degrees": 41, "metal_surface_energy_J_per_m2": 1.32, "ceramic_surface_energy_mean_of_both_faces_J_per_m2": 2.45, "first_layer_above_highest_ceramic_atom_angstrom": 1.31, "first_layer_to_nearest_ceramic_atom": {"Ga–Si": {"least_angstrom": 2.5, "mean_angstrom": 2.65, "film_atoms": 8, "film_atoms_near_the_least": 8, "near_means_within_angstrom": 0.35}, "Ga–Co": {"least_angstrom": 2.42, "mean_angstrom": 2.67, "film_atoms": 8, "film_atoms_near_the_least": 7, "near_means_within_angstrom": 0.35}}, "in_the_top_angstrom_of_a_cell_of_the_bare_face": "2 Si and 1 Co", "area_angstrom2": 81.2, "film_principal_strains": [0.0335, -0.0191], "angle_as_laid_between_film_shortest_in_plane_bond_and_face_shortest_repeat_degrees": 35.0, "k_mesh": [6, 2, 1], "crystals": ["CoSi is indexed in P213, with a = 4.376 Å, as DFT relaxed it. It started from the Crystallography Open Database's entry 1010036, which PET-MAD relaxed first.", "Ga is indexed in Cmce, with a = 4.461 Å, b = 7.564 Å, c = 4.491 Å, as DFT relaxed it."], "structure_relaxed_by_PET_MAD": {"cell_angstrom": [[0.0, 4.376, 0.0], [-18.564, 0.0, 0.0], [0.0, 0.0, 30.388]], "elements": ["Si", "Si", "Si", "Co", "Co", "Co", "Si", "Si", "Si", "Co", "Co", "Co", "Co", "Co", "Co", "Co", "Co", "Co", "Si", "Si", "Si", "Si", "Si", "Si", "Si", "Si", "Si", "Co", "Co", "Co", "Si", "Si", "Si", "Co", "Co", "Co", "Co", "Co", "Co", "Co", "Co", "Co", "Si", "Si", "Si", "Si", "Si", "Si", "Si", "Si", "Si", "Co", "Co", "Co", "Si", "Si", "Si", "Co", "Co", "Co", "Co", "Co", "Co", "Co", "Co", "Co", "Si", "Si", "Si", "Si", "Si", "Si", "Ga", "Ga", "Ga", "Ga", "Ga", "Ga", "Ga", "Ga", "Ga", "Ga", "Ga", "Ga", "Ga", "Ga", "Ga", "Ga", "Ga", "Ga", "Ga", "Ga", "Ga", "Ga", "Ga", "Ga", "Ga", "Ga", "Ga", "Ga", "Ga", "Ga", "Ga", "Ga", "Ga", "Ga", "Ga", "Ga", "Ga", "Ga", "Ga", "Ga", "Ga", "Ga", "Ga", "Ga", "Ga", "Ga", "Ga", "Ga"], "positions_angstrom": [[-2.959, 2.656, 5.5], [-9.147, 2.656, 5.5], [-15.336, 2.656, 5.5], [-2.418, 0.489, 6.094], [-8.607, 0.489, 6.094], [-14.795, 0.489, 6.094], [-0.535, 1.741, 6.042], [-6.723, 1.741, 6.042], [-12.911, 1.741, 6.042], [-0.067, 3.885, 6.728], [-6.255, 3.885, 6.728], [-12.443, 3.885, 6.728], [-4.607, 1.748, 6.892], [-10.795, 1.748, 6.892], [-16.983, 1.748, 6.892], [-2.205, 2.664, 7.656], [-8.393, 2.664, 7.656], [-14.581, 2.664, 7.656], [-4.101, 3.984, 7.426], [-10.289, 3.984, 7.426], [-16.477, 3.984, 7.426], [-1.541, 0.422, 8.167], [-7.729, 0.422, 8.167], [-13.917, 0.422, 8.167], [-18.536, 2.6, 8.536], [-6.16, 2.6, 8.536], [-12.348, 2.6, 8.536], [-5.522, 0.472, 9.136], [-11.71, 0.472, 9.136], [-17.898, 0.472, 9.136], [-3.682, 1.784, 9.112], [-9.87, 1.784, 9.112], [-16.058, 1.784, 9.112], [-3.094, 3.92, 9.768], [-9.282, 3.92, 9.768], [-15.47, 3.92, 9.768], [-1.536, 1.729, 10.033], [-7.727, 1.739, 10.029], [-13.913, 1.732, 10.037], [-5.293, 2.662, 10.666], [-11.478, 2.649, 10.676], [-17.676, 2.656, 10.685], [-0.963, 3.967, 10.669], [-7.154, 3.977, 10.658], [-13.335, 3.972, 10.668], [-4.642, 0.422, 11.252], [-10.841, 0.427, 11.252], [-17.024, 0.415, 11.26], [-3.093, 2.598, 11.618], [-9.284, 2.613, 11.629], [-15.46, 2.604, 11.632], [-2.433, 0.459, 12.183], [-8.62, 0.487, 12.181], [-14.81, 0.465, 12.191], [-0.558, 1.765, 12.283], [-6.744, 1.809, 12.244], [-12.922, 1.805, 12.314], [-0.016, 3.918, 12.916], [-6.182, 3.952, 12.861], [-12.384, 3.944, 12.838], [-4.624, 1.736, 13.11], [-10.789, 1.715, 13.134], [-16.999, 1.72, 13.12], [-2.22, 2.624, 13.733], [-8.375, 2.726, 13.749], [-14.578, 2.67, 13.781], [-4.048, 3.981, 13.724], [-10.292, 3.937, 13.693], [-16.443, 3.959, 13.702], [-1.596, 0.375, 14.392], [-7.716, 0.526, 14.27], [-13.807, 0.496, 14.289], [-22.274, 1.733, 15.428], [-18.682, 2.562, 14.995], [-13.971, 3.197, 16.162], [-27.628, 3.481, 16.054], [-24.756, 6.997, 14.971], [-19.781, 4.741, 17.0], [-16.07, 5.941, 15.43], [-29.374, 5.78, 15.597], [-21.317, 2.41, 17.832], [-16.141, 4.123, 17.348], [-11.355, 3.471, 17.286], [-25.227, 3.512, 17.286], [-22.773, 4.444, 17.279], [-17.78, 6.525, 17.343], [-13.011, 5.477, 17.255], [-26.75, 5.678, 17.317], [-22.979, 5.799, 19.681], [-18.338, 5.799, 19.681], [-13.697, 5.799, 19.681], [-27.62, 5.799, 19.681], [-24.51, 3.611, 19.681], [-19.869, 3.611, 19.681], [-15.228, 3.611, 19.681], [-29.151, 3.611, 19.681], [-20.658, 5.799, 21.106], [-16.017, 5.799, 21.106], [-11.376, 5.799, 21.106], [-25.299, 5.799, 21.106], [-22.19, 3.611, 21.106], [-17.548, 3.611, 21.106], [-12.907, 3.611, 21.106], [-26.831, 3.611, 21.106], [-22.979, 3.611, 23.463], [-18.338, 3.611, 23.463], [-13.697, 3.611, 23.463], [-27.62, 3.611, 23.463], [-24.51, 5.799, 23.463], [-19.869, 5.799, 23.463], [-15.228, 5.799, 23.463], [-29.151, 5.799, 23.463], [-20.658, 3.611, 24.888], [-16.017, 3.611, 24.888], [-11.376, 3.611, 24.888], [-25.299, 3.611, 24.888], [-22.19, 5.799, 24.888], [-17.548, 5.799, 24.888], [-12.907, 5.799, 24.888], [-26.831, 5.799, 24.888]]}, "structure_relaxed_by_DFT": {"cell_angstrom": [[0.0, 4.376, 0.0], [-18.564, 0.0, 0.0], [0.0, 0.0, 30.388]], "elements": ["Si", "Si", "Si", "Co", "Co", "Co", "Si", "Si", "Si", "Co", "Co", "Co", "Co", "Co", "Co", "Co", "Co", "Co", "Si", "Si", "Si", "Si", "Si", "Si", "Si", "Si", "Si", "Co", "Co", "Co", "Si", "Si", "Si", "Co", "Co", "Co", "Co", "Co", "Co", "Co", "Co", "Co", "Si", "Si", "Si", "Si", "Si", "Si", "Si", "Si", "Si", "Co", "Co", "Co", "Si", "Si", "Si", "Co", "Co", "Co", "Co", "Co", "Co", "Co", "Co", "Co", "Si", "Si", "Si", "Si", "Si", "Si", "Ga", "Ga", "Ga", "Ga", "Ga", "Ga", "Ga", "Ga", "Ga", "Ga", "Ga", "Ga", "Ga", "Ga", "Ga", "Ga", "Ga", "Ga", "Ga", "Ga", "Ga", "Ga", "Ga", "Ga", "Ga", "Ga", "Ga", "Ga", "Ga", "Ga", "Ga", "Ga", "Ga", "Ga", "Ga", "Ga", "Ga", "Ga", "Ga", "Ga", "Ga", "Ga", "Ga", "Ga", "Ga", "Ga", "Ga", "Ga"], "positions_angstrom": [[-2.959, 2.656, 5.5], [-9.147, 2.656, 5.5], [-15.336, 2.656, 5.5], [-2.418, 0.489, 6.094], [-8.607, 0.489, 6.094], [-14.795, 0.489, 6.094], [-0.535, 1.741, 6.042], [-6.723, 1.741, 6.042], [-12.911, 1.741, 6.042], [-0.067, 3.885, 6.728], [-6.255, 3.885, 6.728], [-12.443, 3.885, 6.728], [-4.607, 1.748, 6.892], [-10.795, 1.748, 6.892], [-16.983, 1.748, 6.892], [-2.205, 2.664, 7.656], [-8.393, 2.664, 7.656], [-14.581, 2.664, 7.656], [-4.101, 3.984, 7.426], [-10.289, 3.984, 7.426], [-16.477, 3.984, 7.426], [-1.541, 0.422, 8.167], [-7.729, 0.422, 8.167], [-13.917, 0.422, 8.167], [-18.536, 2.6, 8.536], [-6.16, 2.6, 8.536], [-12.348, 2.6, 8.536], [-5.522, 0.472, 9.136], [-11.71, 0.472, 9.136], [-17.898, 0.472, 9.136], [-3.682, 1.784, 9.112], [-9.87, 1.784, 9.112], [-16.058, 1.784, 9.112], [-3.094, 3.92, 9.768], [-9.282, 3.92, 9.768], [-15.47, 3.92, 9.768], [-1.538, 1.737, 10.044], [-7.733, 1.746, 10.04], [-13.919, 1.743, 10.058], [-5.296, 2.66, 10.665], [-11.483, 2.656, 10.671], [-17.675, 2.656, 10.689], [-0.969, 3.97, 10.673], [-7.162, 3.979, 10.659], [-13.345, 3.98, 10.674], [-4.652, 0.421, 11.238], [-10.852, 0.428, 11.248], [-17.024, 0.425, 11.26], [-3.103, 2.603, 11.617], [-9.292, 2.602, 11.631], [-15.472, 2.609, 11.648], [-2.455, 0.467, 12.186], [-8.65, 0.467, 12.182], [-14.83, 0.465, 12.206], [-0.565, 1.765, 12.264], [-6.767, 1.799, 12.229], [-12.941, 1.817, 12.306], [-0.018, 3.929, 12.906], [-6.192, 3.948, 12.86], [-12.409, 3.949, 12.85], [-4.638, 1.718, 13.11], [-10.807, 1.7, 13.133], [-17.002, 1.713, 13.162], [-2.232, 2.632, 13.74], [-8.404, 2.692, 13.77], [-14.601, 2.697, 13.828], [-4.069, 3.975, 13.705], [-10.325, 3.917, 13.682], [-16.463, 3.974, 13.724], [-1.618, 0.389, 14.376], [-7.729, 0.493, 14.265], [-13.84, 0.528, 14.296], [-22.31, 1.705, 15.383], [-18.674, 2.506, 14.918], [-13.877, 3.221, 16.146], [-27.61, 3.553, 16.083], [-24.774, 6.932, 14.896], [-19.635, 4.75, 16.976], [-16.121, 6.047, 15.535], [-29.186, 5.795, 15.556], [-21.272, 2.366, 17.758], [-16.024, 4.127, 17.268], [-11.313, 3.404, 17.262], [-25.11, 3.487, 17.194], [-22.675, 4.45, 17.28], [-18.055, 6.959, 17.357], [-12.857, 5.479, 17.213], [-26.675, 5.708, 17.275], [-22.937, 5.773, 19.631], [-18.296, 5.773, 19.631], [-13.655, 5.773, 19.631], [-27.578, 5.773, 19.631], [-24.468, 3.585, 19.631], [-19.827, 3.585, 19.631], [-15.186, 3.585, 19.631], [-29.109, 3.585, 19.631], [-20.616, 5.773, 21.056], [-15.975, 5.773, 21.056], [-11.334, 5.773, 21.056], [-25.258, 5.773, 21.056], [-22.148, 3.585, 21.056], [-17.507, 3.585, 21.056], [-12.866, 3.585, 21.056], [-26.789, 3.585, 21.056], [-22.937, 3.585, 23.413], [-18.296, 3.585, 23.413], [-13.655, 3.585, 23.413], [-27.578, 3.585, 23.413], [-24.468, 5.773, 23.413], [-19.827, 5.773, 23.413], [-15.186, 5.773, 23.413], [-29.109, 5.773, 23.413], [-20.616, 3.585, 24.838], [-15.975, 3.585, 24.838], [-11.334, 3.585, 24.838], [-25.258, 3.585, 24.838], [-22.148, 5.773, 24.838], [-17.507, 5.773, 24.838], [-12.866, 5.773, 24.838], [-26.789, 5.773, 24.838]]}, "notes_on_the_results": {"warnings": ["The first layer's atoms have moved sideways against one another by 1.0 Å in rms, so that layer has turned or rearranged under the rest of the film, and the results are for that structure. In PET-MAD this placing takes 1.92 J/m² to part, against a median of 1.84 for all 16.", "Ga(010) is a costly face of α-Ga (1.32 J/m², against 0.75 for (100) by the same method), so it overstates how strongly gallium can hold."]}, "run_times": ["search of a film's placings with PET-MAD (120 atoms): 228 s on 16 vCPUs (AMD EPYC).", "r²SCAN+rVV10 relaxation of a slab, 5 runs (48 to 120 atoms): 96 to 832 s each on 16 vCPUs (AMD EPYC, Intel Xeon)."]}